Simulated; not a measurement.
{"material": "amorphous Mg₀.₇Lu₀.₃O₀.₇N₀.₃ on GaN", "family": "amorphous insulators on GaN and silicon carbide", "design": {"channel": "GaN", "host": "Mg", "guest": "Lu", "share": 0.3, "nitrogen": 0.3}, "what": "one cell of amorphous Mg₀.₇Lu₀.₃O₀.₇N₀.₃", "formula": "Lu18Mg42N18O42", "method": "Quenched from the melt with the learned potential PET-MAD, which also gave the vibrations, and relaxed with its cell in r²SCAN (our DFT code). The gap with vibrations is from one snapshot, so its difference from the gap at rest is noisy. A gap is at Γ. It passes over one filled level for every 20 anions, and up to as many empty ones that are spread over fewer than ten atoms. The optical permittivity is from r²SCAN in VASP.", "check_against_measurements": {"summary": "Barriers for holes were compared with 18 photoemission values from three groups, mostly of simple oxides on GaN. A change of insulator within one group's values was 0.63 eV off, against 1.03 eV for predicting no change, but among the metal oxides alone it was hardly better than predicting no change. Barriers for electrons failed the same check (1.6 eV off, no better than no change), and oxynitrides, the interface's own dipole and the other properties are unchecked.", "properties": {"barrier for holes": {"bar": "missed, with an error in a change of 0.63 eV, where 0.5 was allowed and predicting no change gives 1.03", "least_change_taken_as_resolved": "0.65 eV"}}, "failed": {"barrier for electrons": "an error in a change of 1.63 eV, against a bar of 0.50 and 1.60 for predicting no change"}}, "known_limit": "Against 12 measured cases on GaN and SiC, ten of this method's conduction edges were within about 0.8 eV, as often high as low. MgO's was about 3 eV too low, and that of an oxide of Al and Ti 1.5 eV too high. So a change in the barrier for electrons between insulators was no better than predicting none.", "caveats": ["By our own rule, a cell is partly crystallised if its cations' strongest Bragg peak is over half a perfect crystal's. Glassy ones have 0.15 to 0.4 of it, and some lie between.", "The hybrid's gaps of these glasses can miss those of real films by about 2 eV either way. Silica's is 9.9 eV against a measured 8.9 (Afanas'ev and Stesmans, 2000), and MgO's barriers on GaN are 2.3 eV for holes and 0.1 for electrons, against a measured 1.2 and 2.8 (Supardan and colleagues, 2019)."], "quench_ps": 13.8, "partly_crystallised": false, "density_g_cm3": 5.552, "optical_permittivity_zz": 4.016, "gap_ev": {"r2scan": 1.999, "hse06": 2.697, "dielectric_dependent_pbe0": 3.402, "dielectric_dependent_pbe0_with_vibrations": 3.329}, "cations": {"Lu": {"anions_around": 5.833, "median_bond_angstrom": 2.254}, "Mg": {"anions_around": 4.381, "median_bond_angstrom": 2.075}}, "largest_force_left_ev_angstrom": 0.026, "structure_from_learned_potential": {"lattice_angstrom": [[11.48, 0.0, 0.0], [0.0, 11.48, 0.0], [0.0, 0.0, 11.48]], "sites_fractional": [["O", 0.3369, 0.8852, 0.6942], ["Lu", 0.0916, 0.4177, 0.9616], ["O", 0.8556, 0.0012, 0.8742], ["O", 0.2751, 0.9753, 0.2084], ["Lu", 0.8391, 0.6342, 0.9775], ["O", 0.7848, 0.2143, 0.7256], ["Lu", 0.5242, 0.6341, 0.6628], ["Mg", 0.4811, 0.8328, 0.4433], ["O", 0.6423, 0.879, 0.3844], ["Lu", 0.5178, 0.9608, 0.9699], ["Mg", 0.5671, 0.7083, 0.9854], ["O", 0.7564, 0.6454, 0.5896], ["N", 0.27, 0.4767, 0.983], ["Mg", 0.9112, 0.1103, 0.258], ["O", 0.2647, 0.2629, 0.2161], ["N", 0.5787, 0.0524, 0.8062], ["N", 0.1359, 0.4109, 0.7491], ["O", 0.3354, 0.3889, 0.5318], ["Mg", 0.4931, 0.1245, 0.4534], ["Mg", 0.7308, 0.3562, 0.6301], ["O", 0.0134, 0.8948, 0.7122], ["O", 0.6584, 0.592, 0.9015], ["O", 0.6794, 0.2856, 0.9898], ["O", 0.4204, 0.8046, 0.966], ["O", 0.0225, 0.1585, 0.7582], ["Lu", 0.7302, 0.1469, 0.8833], ["Mg", 0.5939, 0.2654, 0.1432], ["Mg", 0.0183, 0.5567, 0.7608], ["Lu", 0.1544, 0.4736, 0.5566], ["Lu", 0.8864, 0.795, 0.2766], ["Mg", 0.9118, 0.0376, 0.7068], ["Mg", 0.6604, 0.116, 0.6484], ["N", 0.8971, 0.8317, 0.4655], ["Lu", 0.8453, 0.3256, 0.0947], ["Mg", 0.4461, 0.6026, 0.3496], ["Mg", 0.7516, 0.5866, 0.7492], ["N", 0.0803, 0.7719, 0.2856], ["Mg", 0.0538, 0.6555, 0.131], ["N", 0.8685, 0.4643, 0.7237], ["Mg", 0.7216, 0.8692, 0.7982], ["O", 0.6772, 0.8506, 0.9779], ["N", 0.0561, 0.6491, 0.612], ["O", 0.0318, 0.604, 0.9337], ["Mg", 0.7844, 0.9704, 0.474], ["N", 0.0449, 0.5262, 0.3877], ["Mg", 0.028, 0.6969, 0.443], ["O", 0.5283, 0.9269, 0.1646], ["Mg", 0.6587, 0.304, 0.3878], ["N", 0.7573, 0.6485, 0.3146], ["Mg", 0.8898, 0.5278, 0.5593], ["Mg", 0.3702, 0.5347, 0.1189], ["Mg", 0.1008, 0.9161, 0.1683], ["O", 0.9384, 0.3075, 0.9363], ["Mg", 0.6672, 0.5386, 0.4501], ["N", 0.9189, 0.7749, 0.0776], ["Mg", 0.7271, 0.75, 0.4651], ["Mg", 0.21, 0.1199, 0.2998], ["O", 0.2321, 0.6795, 0.1191], ["Mg", 0.2465, 0.2401, 0.5467], ["O", 0.5448, 0.6699, 0.4822], ["O", 0.7908, 0.509, 0.1014], ["O", 0.4748, 0.9779, 0.5323], ["Mg", 0.4265, 0.156, 0.8134], ["Mg", 0.2382, 0.0573, 0.0128], ["O", 0.0289, 0.4731, 0.1373], ["N", 0.5413, 0.1666, 0.2832], ["O", 0.3651, 0.6134, 0.7453], ["Mg", 0.2114, 0.6409, 0.954], ["Mg", 0.3582, 0.7715, 0.8143], ["O", 0.9508, 0.2868, 0.2646], ["Lu", 0.8242, 0.9352, 0.052], ["Mg", 0.3063, 0.4624, 0.8058], ["Lu", 0.1184, 0.385, 0.2772], ["N", 0.3506, 0.7562, 0.3479], ["O", 0.8565, 0.129, 0.0757], ["O", 0.6019, 0.4673, 0.6943], ["O", 0.1071, 0.3027, 0.4704], ["Mg", 0.2128, 0.6441, 0.2981], ["O", 0.3059, 0.4955, 0.2865], ["O", 0.8022, 0.9647, 0.2361], ["Lu", 0.3944, 0.3358, 0.3487], ["Mg", 0.1758, 0.2336, 0.7772], ["O", 0.8464, 0.7374, 0.8068], ["Lu", 0.344, 0.3003, 0.0163], ["Mg", 0.0166, 0.9751, 0.4463], ["O", 0.8896, 0.1036, 0.4464], ["N", 0.7992, 0.4056, 0.4623], ["Mg", 0.626, 0.7596, 0.244], ["Mg", 0.4757, 0.3455, 0.6426], ["O", 0.5435, 0.4542, 0.3561], ["N", 0.0885, 0.97, 0.0035], ["N", 0.4046, 0.1095, 0.0073], ["O", 0.7584, 0.9675, 0.6436], ["N", 0.5132, 0.6523, 0.1582], ["O", 0.1737, 0.2224, 0.9557], ["O", 0.322, 0.1494, 0.429], ["O", 0.2953, 0.1519, 0.6856], ["Lu", 0.5811, 0.4182, 0.9019], ["Lu", 0.8675, 0.4878, 0.2937], ["Lu", 0.0039, 0.1272, 0.9445], ["Mg", 0.6272, 0.5052, 0.1867], ["N", 0.4281, 0.3309, 0.8287], ["Mg", 0.2224, 0.872, 0.3585], ["O", 0.4964, 0.4006, 0.0889], ["O", 0.1871, 0.7633, 0.8414], ["N", 0.5881, 0.2416, 0.5474], ["O", 0.5685, 0.7869, 0.7518], ["O", 0.1735, 0.9344, 0.5077], ["Lu", 0.1647, 0.8078, 0.6559], ["Lu", 0.0215, 0.831, 0.8928], ["O", 0.0625, 0.0357, 0.2897], ["Mg", 0.9373, 0.312, 0.7619], ["Lu", 0.3772, 0.798, 0.1605], ["Mg", 0.5041, 0.9295, 0.6904], ["Mg", 0.9341, 0.2725, 0.4447], ["Mg", 0.6367, 0.0095, 0.2688], ["Mg", 0.3092, 0.0141, 0.5801], ["Mg", 0.4215, 0.0726, 0.1855], ["Mg", 0.9022, 0.7733, 0.64], ["O", 0.7152, 0.3483, 0.2302]]}, "structure_after_r2scan": {"lattice_angstrom": [[11.458, -0.337, -0.325], [-0.337, 11.347, -0.122], [-0.325, -0.122, 11.739]], "sites_fractional": [["O", 0.3326, 0.8863, 0.6982], ["Lu", 0.1022, 0.4164, 0.9648], ["O", 0.8434, 0.0071, 0.8744], ["O", 0.2801, 0.9725, 0.216], ["Lu", 0.8417, 0.6076, 0.9456], ["O", 0.7609, 0.2317, 0.7421], ["Lu", 0.4864, 0.628, 0.6262], ["Mg", 0.4956, 0.8384, 0.4399], ["O", 0.647, 0.8895, 0.3825], ["Lu", 0.5028, 0.9537, 0.9637], ["Mg", 0.5637, 0.7034, 0.9876], ["O", 0.7714, 0.6501, 0.5807], ["N", 0.2851, 0.4831, 0.9768], ["Mg", 0.9209, 0.1145, 0.2583], ["O", 0.2625, 0.2625, 0.2312], ["N", 0.5673, 0.0451, 0.8035], ["N", 0.1275, 0.413, 0.7549], ["O", 0.343, 0.3971, 0.5362], ["Mg", 0.4915, 0.1216, 0.4485], ["Mg", 0.7195, 0.3566, 0.6358], ["O", 0.0099, 0.8966, 0.721], ["O", 0.6433, 0.5964, 0.8888], ["O", 0.6781, 0.2604, 0.014], ["O", 0.409, 0.7823, 0.9578], ["O", 0.0, 0.1664, 0.7632], ["Lu", 0.72, 0.1436, 0.8868], ["Mg", 0.5998, 0.2744, 0.1589], ["Mg", 0.0391, 0.567, 0.7724], ["Lu", 0.1623, 0.4833, 0.5656], ["Lu", 0.8937, 0.7851, 0.2659], ["Mg", 0.9059, 0.0279, 0.7172], ["Mg", 0.6491, 0.1146, 0.6493], ["N", 0.9004, 0.835, 0.4607], ["Lu", 0.8546, 0.3281, 0.1045], ["Mg", 0.464, 0.6095, 0.3347], ["Mg", 0.722, 0.6085, 0.7358], ["N", 0.0834, 0.768, 0.2844], ["Mg", 0.052, 0.6477, 0.1234], ["N", 0.8561, 0.4915, 0.7642], ["Mg", 0.7118, 0.8701, 0.798], ["O", 0.6626, 0.8576, 0.9684], ["N", 0.0455, 0.6473, 0.6146], ["O", 0.0443, 0.6033, 0.9426], ["Mg", 0.7863, 0.9685, 0.4787], ["N", 0.078, 0.5306, 0.3886], ["Mg", 0.0313, 0.6971, 0.4437], ["O", 0.5257, 0.9355, 0.1544], ["Mg", 0.6618, 0.3026, 0.3927], ["N", 0.7695, 0.6379, 0.3061], ["Mg", 0.8906, 0.5319, 0.5974], ["Mg", 0.382, 0.5301, 0.1232], ["Mg", 0.1048, 0.9127, 0.167], ["O", 0.9356, 0.3073, 0.9457], ["Mg", 0.6641, 0.5308, 0.4803], ["N", 0.9165, 0.7615, 0.0674], ["Mg", 0.7338, 0.7431, 0.4478], ["Mg", 0.2181, 0.1137, 0.2992], ["O", 0.2309, 0.6783, 0.1258], ["Mg", 0.2494, 0.2433, 0.5474], ["O", 0.5593, 0.6767, 0.4701], ["O", 0.7607, 0.4884, 0.0575], ["O", 0.4747, 0.9783, 0.5355], ["Mg", 0.4236, 0.1543, 0.8084], ["Mg", 0.2314, 0.0621, 0.9982], ["O", 0.0297, 0.4598, 0.1348], ["N", 0.5465, 0.1683, 0.2873], ["O", 0.3287, 0.6046, 0.7072], ["Mg", 0.2291, 0.653, 0.9642], ["Mg", 0.3501, 0.7559, 0.7998], ["O", 0.9518, 0.292, 0.2821], ["Lu", 0.8274, 0.9229, 0.0435], ["Mg", 0.308, 0.4628, 0.8041], ["Lu", 0.123, 0.3833, 0.2803], ["N", 0.3585, 0.7573, 0.3484], ["O", 0.873, 0.1248, 0.091], ["O", 0.5979, 0.4892, 0.6436], ["O", 0.1067, 0.3053, 0.4903], ["Mg", 0.2145, 0.6376, 0.302], ["O", 0.3199, 0.4968, 0.2827], ["O", 0.7788, 0.9291, 0.2136], ["Lu", 0.3974, 0.3422, 0.3598], ["Mg", 0.158, 0.2339, 0.7679], ["O", 0.8354, 0.7504, 0.8056], ["Lu", 0.3581, 0.3041, 0.9967], ["Mg", 0.0187, 0.9741, 0.4375], ["O", 0.8863, 0.0999, 0.4288], ["N", 0.812, 0.402, 0.4874], ["Mg", 0.6424, 0.7887, 0.2264], ["Mg", 0.4794, 0.3475, 0.645], ["O", 0.5541, 0.4534, 0.3594], ["N", 0.081, 0.9695, 0.0041], ["N", 0.4001, 0.1086, 0.0003], ["O", 0.753, 0.9743, 0.6414], ["N", 0.5217, 0.6596, 0.1621], ["O", 0.1748, 0.225, 0.9477], ["O", 0.321, 0.1463, 0.4383], ["O", 0.2839, 0.1545, 0.6865], ["Lu", 0.6066, 0.4185, 0.9361], ["Lu", 0.8758, 0.4791, 0.3316], ["Lu", 0.9959, 0.1284, 0.9483], ["Mg", 0.6517, 0.5235, 0.1973], ["N", 0.4443, 0.3375, 0.8289], ["Mg", 0.2284, 0.8672, 0.3617], ["O", 0.5054, 0.401, 0.0929], ["O", 0.1812, 0.7543, 0.8364], ["N", 0.5843, 0.2449, 0.5483], ["O", 0.5625, 0.7696, 0.7252], ["O", 0.1722, 0.927, 0.5061], ["Lu", 0.1525, 0.8149, 0.6593], ["Lu", 0.021, 0.8206, 0.895], ["O", 0.0635, 0.0329, 0.2862], ["Mg", 0.9211, 0.3253, 0.7776], ["Lu", 0.3792, 0.7984, 0.1697], ["Mg", 0.4992, 0.9195, 0.6869], ["Mg", 0.9385, 0.2665, 0.4574], ["Mg", 0.6419, 0.0179, 0.2652], ["Mg", 0.3107, 0.0165, 0.5795], ["Mg", 0.4228, 0.0752, 0.1764], ["Mg", 0.8955, 0.7748, 0.6356], ["O", 0.7312, 0.3639, 0.243]]}, "run_times": ["r²SCAN and HSE06 on the channel's crystal in our DFT code (4 atoms): 11 s on 16 vCPUs (Intel Xeon).", "melt, quench and vibrations of the glass with PET-MAD, 6 runs (120 atoms): 1,989 to 2,199 s each on 4 vCPUs (AMD EPYC).", "r²SCAN relaxation of the glass in our DFT code, 6 runs (120 atoms): 330 to 827 s each on 16 vCPUs (Intel Xeon).", "levels of the glass in our DFT code, once with HSE06 and twice with dielectric-dependent PBE0, 6 runs (120 atoms): 904 to 1,025 s each on 16 vCPUs (Intel Xeon).", "melt and quench of the insulator on the channel with PET-MAD, 10 runs (308 atoms): 1,392 to 2,539 s each on 16 vCPUs (AMD EPYC).", "r²SCAN relaxation of the stack in our DFT code, 10 runs (398 atoms): 651 to 1,464 s each on 16 vCPUs (Intel Xeon)."]}